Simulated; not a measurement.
{"formula": "Th2CH", "space_group": "P3m1", "property": "electric field gradients and quadrupole couplings", "method": {"name": "r²SCAN", "program": "dft", "known_error": "In our tests on 74 crystals, none a known magnet or with a U, 83 quadrupole couplings lay typically 10% from the measured ones, but small ones can be far off, and in four salts with nearly degenerate d orbitals Fe's Mössbauer splittings were mostly 1.6 to 3 times too large."}, "notes": ["The gradients are for atoms at rest. Vzz is the tensor's principal value of largest size. A coupling is the size of eQVzz/h, for the isotope's tabulated quadrupole moment Q (Stone, IAEA, INDC(NDS)-0833, 2021). A site's number counts its element's sites in the structure's order.", "Spin–orbit coupling is left out, which can move the gradients at and beside Th. In our tests it moved some heavy elements' by next to nothing, and Bi's in Bi₂Se₃ by over half.", "We haven't compared a gradient at Th1 and Th2 with measurement, so the known error doesn't cover it.", "The gradients are those of the magnetic state, whose order, uneven filling of the orbitals or slight distortion can give a site a gradient or an asymmetry that the structure's symmetry forbids. Where it makes a site's atoms differ, the largest is given. An NQR line leaves out the hyperfine field of that order, which would split it.", "Our tests had no ²H. Where water or a CH₃, NH₃ or NH₄ group turns, a measured coupling is an average, and can be far smaller."], "caution": "Some of these results are doubtful; see the notes after them.", "values": {"sites": {"Th1": {"Vzz_1e21_V_per_m2": -25.7, "asymmetry": 0.34, "isotope": "229Th", "quadrupole_coupling_size_MHz": 1932, "highest_NQR_line_MHz": 567}, "Th2": {"Vzz_1e21_V_per_m2": 22.9, "asymmetry": 0.02, "isotope": "229Th", "quadrupole_coupling_size_MHz": 1720, "highest_NQR_line_MHz": 516}, "C": {"Vzz_1e21_V_per_m2": -0.26, "asymmetry": 0.03}, "H": {"Vzz_1e21_V_per_m2": 0.02}}}, "structure": {"cell": {"a": 3.77, "c": 6.292}, "sites": [["Th", "1a", 0, 0, 0], ["Th", "1b", "1/3", "2/3", 0.464], ["C", "1c", "2/3", "1/3", 0.2327], ["H", "1a", 0, 0, 0.6174]], "relaxed_in": "r²SCAN", "starting_structure": "a calculated one, made by putting other elements into a structure from the Materials Project or the Crystallography Open Database and relaxing it with the learned potential PET-OMat"}, "ground_state": {"method": "r²SCAN", "program": "dft", "energy_above_hull_meV_per_atom": null, "magnetic_order": "antiferromagnetic"}, "notes_on_the_results": {"notes": ["At Th1, Th2 and C, a coarser mesh of k-points may change the gradient by up to a quarter, or by 0.04 × 10²¹ V/m² where it is small.", "At H the asymmetry comes out as 0.08, with Vzz towards a neighbouring Th, and 2H's coupling and highest NQR line as 0.0014 and 0.0011 MHz. Only Vzz is given as a value, and it shows only that the gradient is near zero, since in a metal so small a one may be mostly the k-mesh's noise.", "The remaining notes are on the crystal's structure and ground state.", "Each spin is spread over several atoms or lies between them. The spin density's absolute value adds up to 0.75 μB per formula unit, and the moments within atomic spheres, without their signs, to 0.11. The state that counts as parallel spins has a net moment of 0.72 μB per formula unit. DFT often gives a metal weak moments that the real one lacks, so this one's may not be real."]}, "run_times": {"this_property": ["r²SCAN single point with electric field gradients, 4 runs (8 atoms, spin-polarised): from 74 s (1,296 k-points) to 5.2 min (3,024 k-points) on 16 vCPUs (Intel Xeon), summing to 15 min."]}}